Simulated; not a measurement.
{"material": "amorphous Sc₀.₆Mg₀.₄O₁.₃ on InGaSb₂", "family": "amorphous insulators on silicon, germanium and other cubic channels", "design": {"channel": "InGaSb2", "host": "Sc", "guest": "Mg", "share": 0.4, "nitrogen": 0}, "what": "one periodic stack of amorphous Sc₀.₆Mg₀.₄O₁.₃ and InGaSb₂(001), with two interfaces", "formula": "Ga24In24Mg32Sc48O116Sb40", "method": "A stack is periodic, with two abrupt interfaces on InGaSb₂(001), and has no native oxide, interlayer, hydrogen or fixed charge. Both of the channel's faces end in Ga and In. The insulator has just enough extra anions to take the electrons of the faces' cut bonds. The channel is an unstrained, ordered cell of eight atoms, and not a random alloy. The insulator was melted and quenched between the faces by the learned potential PET-MAD, with every mass set to 25 u, under restraints that keep the channel whole, its back bonds free of anions, the anions apart and the film unpolarised. Then r²SCAN relaxed it for up to about eight steps at one k-point, with the channel's inner planes held, and lined up the two sides by the potentials at their atoms. The insulator's edges are medians over 6 cells of the glass alone, which PET-MAD quenched and r²SCAN relaxed. They are from PBE0 with 1/ε∞ of exact exchange, in one snapshot of PET-MAD's zero-point and 300 K vibrations. The channel's edges are HSE06's at r²SCAN's lattice, with the valence edge raised as spin–orbit coupling raises r²SCAN's. The code is our DFT code, but for the channel's lattice and spin–orbit shift and the glass's ε∞, which are VASP's.", "check_against_measurements": {"summary": "This method failed its check, against internal photoemission from one group on 12 channels and photoemission from seven groups on silicon. Between channels, a change in the insulator's conduction edge over the channel's valence edge was 0.68 eV off (root mean square), where 0.5 was allowed and predicting no change gives 0.70. A change of insulator was 0.69 eV off for electrons, against 0.64, and 0.87 for holes, against 0.92. Without silica, both were about twice as far off as predicting no change. Against internal photoemission, the conduction edges of insulators other than silica lay 0.5 eV too low on silicon, on average, and 0.5 eV too high on germanium. Barriers for holes were 0.7 eV too high on average, and Al₂O₃'s and HfO₂'s on silicon 0.9 to 2.3 eV too high. Nine of the alloy channels weren't compared, SiGe among them. The channel's gap, which the barrier for electrons subtracts, is unchecked, as are the density, the permittivity and the bonds.", "properties": {}}, "caveats": ["The potential feels no long-range field, and it sets where the ions near the interface end up, and so the interface's dipole. Melting eight pairs again in r²SCAN moved their mean barriers by up to 0.7 eV, and the standard errors leave that out.", "A stack has a gap if r²SCAN gives it over 0.3 eV at its one k-point. The others are averaged in, and the mean is unsound if they are the majority.", "By our own rule, a cell is partly crystallised if its cations' strongest Bragg peak is over half a perfect crystal's. Glassy ones have 0.15 to 0.4 of it, and some lie between.", "The hybrid's gaps of these glasses can miss those of real films by about 2 eV either way. Silica's is 9.9 eV against a measured 8.9 (Afanas'ev and Stesmans, 2000)."], "caution": "Some of these results are doubtful; see the notes after them.", "this_stack": {"electron_barrier_ev": 3.363, "hole_barrier_ev": 2.569, "r2scan_gap_at_one_k_point_ev": 1.06}, "mean_of_all_stacks": {"electron_barrier_ev": 3.097, "hole_barrier_ev": 2.835, "percent_with_a_gap": 100.0}, "partly_crystallised": false, "strongest_bragg_peak_of_the_cations": 0.164, "mean_atom_of_the_channel_faces": {"bonds_to_insulator_anions": 2.125, "bonds_to_insulator_cations": 0.375, "bonds_along_the_face": 0.0, "share_with_under_four_bonds": 0.062}, "largest_force_left_ev_angstrom": 0.568, "quench_ps": 14.1, "structure_from_learned_potential": {"lattice_angstrom": [[12.697, 0.0, 0.0], [0.0, 12.697, 0.0], [0.0, 0.0, 33.073]], "sites_fractional": [["Ga", 0.0522, 0.0355, 0.484], ["In", 0.2454, 0.2696, 0.4832], ["Ga", 0.0156, 0.4788, 0.4768], ["In", 0.2778, 0.7938, 0.4655], ["Ga", 0.482, 0.9985, 0.4786], ["In", 0.7928, 0.3132, 0.4892], ["Ga", 0.4737, 0.466, 0.4882], ["In", 0.7743, 0.7468, 0.4741], ["Sb", 0.1254, 0.3716, 0.4258], ["Sb", 0.3844, 0.14, 0.4332], ["Sb", 0.1149, 0.8942, 0.4268], ["Sb", 0.394, 0.6224, 0.4371], ["Sb", 0.6199, 0.3792, 0.4367], ["Sb", 0.8936, 0.142, 0.4426], ["Sb", 0.6206, 0.8764, 0.4355], ["Sb", 0.9068, 0.622, 0.4286], ["Ga", 0.9958, 0.246, 0.384], ["In", 0.26, 0.0121, 0.383], ["Ga", 0.0067, 0.757, 0.3815], ["In", 0.2594, 0.511, 0.384], ["Ga", 0.5066, 0.2543, 0.3851], ["In", 0.759, 0.0107, 0.3884], ["Ga", 0.5055, 0.7491, 0.3854], ["In", 0.7515, 0.5031, 0.3852], ["Sb", 0.1164, 0.125, 0.3359], ["Sb", 0.3836, 0.375, 0.3359], ["Sb", 0.1164, 0.625, 0.3359], ["Sb", 0.3836, 0.875, 0.3359], ["Sb", 0.6164, 0.125, 0.3359], ["Sb", 0.8836, 0.375, 0.3359], ["Sb", 0.6164, 0.625, 0.3359], ["Sb", 0.8836, 0.875, 0.3359], ["Ga", 0.0, 0.0, 0.2879], ["In", 0.25, 0.25, 0.2879], ["Ga", 0.0, 0.5, 0.2879], ["In", 0.25, 0.75, 0.2879], ["Ga", 0.5, 0.0, 0.2879], ["In", 0.75, 0.25, 0.2879], ["Ga", 0.5, 0.5, 0.2879], ["In", 0.75, 0.75, 0.2879], ["Sb", 0.1164, 0.375, 0.24], ["Sb", 0.3836, 0.125, 0.24], ["Sb", 0.1164, 0.875, 0.24], ["Sb", 0.3836, 0.625, 0.24], ["Sb", 0.6164, 0.375, 0.24], ["Sb", 0.8836, 0.125, 0.24], ["Sb", 0.6164, 0.875, 0.24], ["Sb", 0.8836, 0.625, 0.24], ["Ga", 0.0, 0.25, 0.192], ["In", 0.25, 0.0, 0.192], ["Ga", 0.0, 0.75, 0.192], ["In", 0.25, 0.5, 0.192], ["Ga", 0.5, 0.25, 0.192], ["In", 0.75, 0.0, 0.192], ["Ga", 0.5, 0.75, 0.192], ["In", 0.75, 0.5, 0.192], ["Sb", 0.1164, 0.125, 0.144], ["Sb", 0.3836, 0.375, 0.144], ["Sb", 0.1164, 0.625, 0.144], ["Sb", 0.3836, 0.875, 0.144], ["Sb", 0.6164, 0.125, 0.144], ["Sb", 0.8836, 0.375, 0.144], ["Sb", 0.6164, 0.625, 0.144], ["Sb", 0.8836, 0.875, 0.144], ["Ga", 0.9961, 0.0093, 0.093], ["In", 0.2515, 0.2451, 0.0933], ["Ga", 0.0037, 0.4979, 0.0972], ["In", 0.2546, 0.7481, 0.0925], ["Ga", 0.4965, 0.0028, 0.0941], ["In", 0.7514, 0.2449, 0.0927], ["Ga", 0.5025, 0.4975, 0.0963], ["In", 0.752, 0.7486, 0.0982], ["Sb", 0.1279, 0.3901, 0.0476], ["Sb", 0.3773, 0.118, 0.0409], ["Sb", 0.1223, 0.889, 0.0431], ["Sb", 0.3898, 0.6136, 0.0453], ["Sb", 0.6153, 0.3762, 0.046], ["Sb", 0.8878, 0.1315, 0.0383], ["Sb", 0.6095, 0.8557, 0.05], ["Sb", 0.8949, 0.6329, 0.0516], ["Ga", 0.9942, 0.3093, 0.9949], ["In", 0.2409, 0.997, 0.9815], ["Ga", 0.9871, 0.7811, 0.0], ["In", 0.2633, 0.5032, 0.9875], ["Ga", 0.4587, 0.289, 0.0005], ["In", 0.7608, 0.9604, 0.0066], ["Ga", 0.5466, 0.6896, 0.9985], ["In", 0.7589, 0.511, 0.0035], ["Sc", 0.8807, 0.9944, 0.9277], ["Sc", 0.6534, 0.0124, 0.5654], ["Sc", 0.3364, 0.5372, 0.7548], ["Mg", 0.093, 0.406, 0.5684], ["O", 0.5807, 0.6374, 0.8134], ["Sc", 0.4567, 0.6285, 0.5751], ["O", 0.16, 0.122, 0.4993], ["Sc", 0.7894, 0.9572, 0.7207], ["O", 0.1696, 0.9497, 0.8417], ["Sc", 0.0488, 0.9007, 0.8778], ["O", 0.4787, 0.5847, 0.7371], ["O", 0.9031, 0.4155, 0.791], ["Sc", 0.1083, 0.0207, 0.6238], ["O", 0.8933, 0.871, 0.89], ["Mg", 0.074, 0.8564, 0.5578], ["O", 0.2161, 0.708, 0.6129], ["Sc", 0.0969, 0.6518, 0.7178], ["O", 0.3762, 0.1461, 0.5675], ["O", 0.82, 0.7034, 0.5295], ["Sc", 0.0023, 0.4704, 0.6638], ["Mg", 0.6857, 0.1186, 0.8041], ["O", 0.3204, 0.297, 0.8149], ["Sc", 0.4583, 0.7481, 0.8231], ["O", 0.9964, 0.6484, 0.8101], ["Sc", 0.6423, 0.453, 0.5657], ["O", 0.0254, 0.7032, 0.9551], ["O", 0.2417, 0.5582, 0.8758], ["O", 0.2017, 0.304, 0.5447], ["Sc", 0.8022, 0.2759, 0.756], ["Mg", 0.7179, 0.3264, 0.8461], ["O", 0.0387, 0.8668, 0.621], ["Sc", 0.0219, 0.327, 0.8151], ["Mg", 0.5826, 0.344, 0.7493], ["O", 0.1167, 0.4391, 0.8341], ["O", 0.4907, 0.3588, 0.5756], ["Mg", 0.8963, 0.7371, 0.7728], ["O", 0.2983, 0.9069, 0.9317], ["O", 0.3561, 0.2976, 0.6378], ["O", 0.6663, 0.405, 0.6231], ["O", 0.3045, 0.6366, 0.9482], ["O", 0.0285, 0.2718, 0.9423], ["Sc", 0.2858, 0.4238, 0.848], ["O", 0.5242, 0.9931, 0.907], ["Sc", 0.8351, 0.9343, 0.8197], ["O", 0.305, 0.5468, 0.566], ["O", 0.8906, 0.4041, 0.9744], ["Mg", 0.8246, 0.4374, 0.6171], ["Mg", 0.1099, 0.1554, 0.9186], ["O", 0.7818, 0.7879, 0.8109], ["O", 0.9964, 0.5421, 0.8949], ["O", 0.3943, 0.9904, 0.7374], ["O", 0.701, 0.3206, 0.5424], ["Mg", 0.3903, 0.5892, 0.8991], ["O", 0.5851, 0.3657, 0.8119], ["O", 0.3754, 0.9088, 0.497], ["O", 0.3759, 0.1476, 0.8707], ["Sc", 0.2769, 0.7986, 0.6624], ["O", 0.7298, 0.4065, 0.736], ["O", 0.066, 0.1432, 0.6634], ["O", 0.7741, 0.5446, 0.5755], ["Sc", 0.5254, 0.1131, 0.7365], ["Sc", 0.3587, 0.1287, 0.6294], ["O", 0.4461, 0.7924, 0.6699], ["O", 0.3455, 0.3619, 0.9737], ["O", 0.7023, 0.0211, 0.8525], ["O", 0.5977, 0.6998, 0.5947], ["Mg", 0.3715, 0.0307, 0.9089], ["O", 0.5545, 0.0604, 0.5203], ["O", 0.1905, 0.9717, 0.5703], ["O", 0.279, 0.9807, 0.6535], ["O", 0.0822, 0.3459, 0.687], ["O", 0.916, 0.9861, 0.6851], ["O", 0.7252, 0.9858, 0.7767], ["O", 0.2053, 0.1557, 0.612], ["Mg", 0.5183, 0.8194, 0.6174], ["Sc", 0.6218, 0.6445, 0.7524], ["O", 0.7022, 0.7337, 0.9061], ["Mg", 0.6979, 0.7046, 0.8467], ["Sc", 0.1576, 0.6296, 0.8241], ["O", 0.7739, 0.1088, 0.552], ["O", 0.2859, 0.7299, 0.8123], ["Sc", 0.2712, 0.8295, 0.8575], ["O", 0.1831, 0.5759, 0.7642], ["Sc", 0.5409, 0.9847, 0.8487], ["O", 0.0965, 0.5973, 0.6591], ["Sc", 0.8789, 0.896, 0.6355], ["O", 0.7181, 0.9743, 0.9431], ["Mg", 0.8614, 0.3097, 0.922], ["O", 0.2125, 0.3045, 0.8913], ["O", 0.406, 0.7808, 0.5788], ["O", 0.6414, 0.6219, 0.6877], ["O", 0.9082, 0.8985, 0.7636], ["O", 0.7692, 0.8372, 0.6835], ["O", 0.8422, 0.5082, 0.6717], ["O", 0.9634, 0.0132, 0.837], ["O", 0.5421, 0.5223, 0.8933], ["Sc", 0.1901, 0.2765, 0.6513], ["Sc", 0.3131, 0.8827, 0.5522], ["O", 0.1362, 0.7577, 0.8767], ["O", 0.0842, 0.523, 0.5244], ["Sc", 0.9039, 0.1462, 0.6542], ["O", 0.3807, 0.5135, 0.8125], ["Mg", 0.6783, 0.103, 0.9033], ["Sc", 0.7446, 0.2214, 0.593], ["O", 0.4204, 0.3583, 0.8802], ["O", 0.6605, 0.1999, 0.7513], ["Mg", 0.3688, 0.0215, 0.7948], ["Mg", 0.1573, 0.6405, 0.9184], ["O", 0.5348, 0.3885, 0.6922], ["O", 0.2102, 0.7804, 0.5259], ["Sc", 0.1776, 0.6442, 0.5529], ["Sc", 0.6958, 0.5638, 0.9126], ["Sc", 0.2806, 0.253, 0.7597], ["Mg", 0.3724, 0.7753, 0.9394], ["O", 0.5334, 0.5422, 0.5309], ["O", 0.7219, 0.3882, 0.906], ["Mg", 0.0203, 0.8997, 0.7206], ["Sc", 0.8052, 0.6832, 0.6855], ["O", 0.253, 0.1818, 0.7022], ["Mg", 0.5283, 0.5003, 0.8318], ["O", 0.0399, 0.014, 0.9214], ["Sc", 0.0586, 0.1906, 0.7198], ["O", 0.8668, 0.7233, 0.6273], ["Mg", 0.0327, 0.7123, 0.625], ["O", 0.5163, 0.0942, 0.8028], ["Mg", 0.2393, 0.1925, 0.8452], ["O", 0.594, 0.1578, 0.5937], ["Sc", 0.9227, 0.5711, 0.5512], ["Sc", 0.3271, 0.3822, 0.5718], ["O", 0.7521, 0.1058, 0.6423], ["Mg", 0.4999, 0.8835, 0.7149], ["O", 0.0971, 0.0368, 0.7416], ["O", 0.9021, 0.2045, 0.7184], ["O", 0.0315, 0.6948, 0.5653], ["Mg", 0.4091, 0.2967, 0.6953], ["Sc", 0.6037, 0.0686, 0.6516], ["O", 0.9913, 0.9515, 0.5224], ["O", 0.8354, 0.1477, 0.9093], ["Mg", 0.9148, 0.1606, 0.8567], ["Sc", 0.0998, 0.0494, 0.8044], ["O", 0.3824, 0.3629, 0.5069], ["Mg", 0.8497, 0.7525, 0.9279], ["O", 0.626, 0.5857, 0.9752], ["Sc", 0.6124, 0.8582, 0.9198], ["O", 0.2896, 0.3992, 0.7291], ["Sc", 0.4763, 0.6309, 0.6796], ["O", 0.8972, 0.439, 0.506], ["Sc", 0.5645, 0.3525, 0.909], ["Sc", 0.2476, 0.0137, 0.7122], ["O", 0.6066, 0.2262, 0.8718], ["O", 0.9712, 0.7405, 0.7141], ["O", 0.7754, 0.5702, 0.8579], ["Mg", 0.1302, 0.4268, 0.7384], ["O", 0.4349, 0.5457, 0.6292], ["O", 0.5626, 0.9597, 0.6117], ["O", 0.6105, 0.9945, 0.706], ["O", 0.4441, 0.2472, 0.7509], ["O", 0.9522, 0.0457, 0.6074], ["O", 0.1133, 0.2866, 0.766], ["O", 0.5035, 0.2499, 0.9489], ["O", 0.2568, 0.1234, 0.9395], ["O", 0.0787, 0.1809, 0.8433], ["O", 0.8796, 0.8627, 0.9756], ["Sc", 0.919, 0.5329, 0.8404], ["O", 0.2486, 0.1113, 0.7916], ["Mg", 0.2188, 0.1328, 0.5543], ["O", 0.1782, 0.8467, 0.7049], ["O", 0.7778, 0.8959, 0.5814], ["Sc", 0.5076, 0.2108, 0.5494], ["Mg", 0.6548, 0.8567, 0.7905], ["Sc", 0.2546, 0.5639, 0.636], ["O", 0.1259, 0.4935, 0.9506], ["O", 0.8079, 0.2187, 0.8155], ["Mg", 0.6788, 0.4606, 0.6823], ["O", 0.0099, 0.5187, 0.7234], ["O", 0.9446, 0.3386, 0.8709], ["O", 0.5885, 0.834, 0.8452], ["Sc", 0.4726, 0.2462, 0.8318], ["O", 0.1927, 0.4182, 0.6153], ["Mg", 0.8599, 0.5002, 0.7412], ["Sc", 0.7519, 0.7227, 0.5836], ["O", 0.9729, 0.4755, 0.5977], ["O", 0.3999, 0.9121, 0.8322], ["Sc", 0.9701, 0.5517, 0.954], ["Sc", 0.344, 0.2618, 0.9224], ["Mg", 0.5069, 0.3879, 0.634], ["O", 0.4772, 0.147, 0.6747], ["O", 0.4031, 0.7373, 0.8812], ["O", 0.3017, 0.6392, 0.6874], ["O", 0.7888, 0.6402, 0.7463], ["Sc", 0.0837, 0.4009, 0.8994], ["O", 0.5156, 0.7875, 0.9587], ["O", 0.5544, 0.7898, 0.757], ["Mg", 0.8835, 0.0065, 0.5575], ["O", 0.8672, 0.2825, 0.6222], ["O", 0.8236, 0.6015, 0.9491]]}, "structure_after_r2scan": {"lattice_angstrom": [[12.697, 0.0, 0.0], [0.0, 12.697, 0.0], [0.0, 0.0, 33.073]], "sites_fractional": [["Ga", 0.0357, 0.0297, 0.4837], ["In", 0.228, 0.2584, 0.4815], ["Ga", 0.0054, 0.4854, 0.4758], ["In", 0.266, 0.7999, 0.4716], ["Ga", 0.4734, 0.9909, 0.4801], ["In", 0.782, 0.3193, 0.4858], ["Ga", 0.4562, 0.4777, 0.4846], ["In", 0.7721, 0.7539, 0.4756], ["Sb", 0.1154, 0.3722, 0.4258], ["Sb", 0.382, 0.1388, 0.4352], ["Sb", 0.1101, 0.8939, 0.4269], ["Sb", 0.3823, 0.6345, 0.4363], ["Sb", 0.6094, 0.3846, 0.4363], ["Sb", 0.886, 0.1458, 0.4418], ["Sb", 0.6158, 0.8764, 0.4364], ["Sb", 0.9023, 0.6298, 0.4288], ["Ga", 0.9933, 0.2452, 0.3832], ["In", 0.2584, 0.0109, 0.3837], ["Ga", 0.0071, 0.7571, 0.3808], ["In", 0.2555, 0.5082, 0.3847], ["Ga", 0.5044, 0.253, 0.3854], ["In", 0.7561, 0.01, 0.389], ["Ga", 0.5028, 0.7493, 0.3849], ["In", 0.75, 0.5036, 0.3858], ["Sb", 0.1164, 0.125, 0.3359], ["Sb", 0.3836, 0.375, 0.3359], ["Sb", 0.1164, 0.625, 0.3359], ["Sb", 0.3836, 0.875, 0.3359], ["Sb", 0.6164, 0.125, 0.3359], ["Sb", 0.8836, 0.375, 0.3359], ["Sb", 0.6164, 0.625, 0.3359], ["Sb", 0.8836, 0.875, 0.3359], ["Ga", 0.0, 0.0, 0.2879], ["In", 0.25, 0.25, 0.2879], ["Ga", 0.0, 0.5, 0.2879], ["In", 0.25, 0.75, 0.2879], ["Ga", 0.5, 0.0, 0.2879], ["In", 0.75, 0.25, 0.2879], ["Ga", 0.5, 0.5, 0.2879], ["In", 0.75, 0.75, 0.2879], ["Sb", 0.1164, 0.375, 0.24], ["Sb", 0.3836, 0.125, 0.24], ["Sb", 0.1164, 0.875, 0.24], ["Sb", 0.3836, 0.625, 0.24], ["Sb", 0.6164, 0.375, 0.24], ["Sb", 0.8836, 0.125, 0.24], ["Sb", 0.6164, 0.875, 0.24], ["Sb", 0.8836, 0.625, 0.24], ["Ga", 0.0, 0.25, 0.192], ["In", 0.25, 0.0, 0.192], ["Ga", 0.0, 0.75, 0.192], ["In", 0.25, 0.5, 0.192], ["Ga", 0.5, 0.25, 0.192], ["In", 0.75, 0.0, 0.192], ["Ga", 0.5, 0.75, 0.192], ["In", 0.75, 0.5, 0.192], ["Sb", 0.1164, 0.125, 0.144], ["Sb", 0.3836, 0.375, 0.144], ["Sb", 0.1164, 0.625, 0.144], ["Sb", 0.3836, 0.875, 0.144], ["Sb", 0.6164, 0.125, 0.144], ["Sb", 0.8836, 0.375, 0.144], ["Sb", 0.6164, 0.625, 0.144], ["Sb", 0.8836, 0.875, 0.144], ["Ga", 0.9972, 0.0049, 0.0927], ["In", 0.2483, 0.2465, 0.0942], ["Ga", 0.003, 0.4965, 0.0976], ["In", 0.253, 0.7488, 0.0928], ["Ga", 0.5024, 0.9967, 0.0945], ["In", 0.7508, 0.2416, 0.0921], ["Ga", 0.5014, 0.4975, 0.096], ["In", 0.7489, 0.7515, 0.0966], ["Sb", 0.1155, 0.3802, 0.0473], ["Sb", 0.3756, 0.1114, 0.0452], ["Sb", 0.1127, 0.8754, 0.0435], ["Sb", 0.3824, 0.6097, 0.0459], ["Sb", 0.6075, 0.3686, 0.046], ["Sb", 0.88, 0.1186, 0.0377], ["Sb", 0.605, 0.8531, 0.0458], ["Sb", 0.8862, 0.6213, 0.0522], ["Ga", 0.9753, 0.2901, 0.9966], ["In", 0.2481, 0.9845, 0.9899], ["Ga", 0.9797, 0.7583, 1.0], ["In", 0.248, 0.4941, 0.9904], ["Ga", 0.4482, 0.2772, 0.003], ["In", 0.7621, 0.9437, 0.9988], ["Ga", 0.5349, 0.6795, 0.9963], ["In", 0.7502, 0.5005, 0.0033], ["Sc", 0.8732, 0.9879, 0.9125], ["Sc", 0.6411, 0.9977, 0.5678], ["Sc", 0.3139, 0.5378, 0.7608], ["Mg", 0.0754, 0.4015, 0.566], ["O", 0.567, 0.6162, 0.8138], ["Sc", 0.4354, 0.6325, 0.5757], ["O", 0.1449, 0.1131, 0.5004], ["Sc", 0.7434, 0.9639, 0.7094], ["O", 0.1461, 0.924, 0.8422], ["Sc", 0.0491, 0.8653, 0.8852], ["O", 0.4543, 0.5833, 0.7406], ["O", 0.88, 0.3902, 0.79], ["Sc", 0.0807, 0.0125, 0.6267], ["O", 0.8943, 0.8369, 0.8884], ["Mg", 0.0581, 0.8547, 0.558], ["O", 0.1929, 0.7025, 0.6141], ["Sc", 0.074, 0.6483, 0.7179], ["O", 0.3505, 0.0776, 0.5776], ["O", 0.8021, 0.6942, 0.5301], ["Sc", 0.9773, 0.467, 0.6644], ["Mg", 0.6726, 0.0911, 0.7989], ["O", 0.2954, 0.263, 0.8162], ["Sc", 0.4513, 0.7308, 0.8202], ["O", 0.9703, 0.6111, 0.8136], ["Sc", 0.6301, 0.4599, 0.5638], ["O", 0.023, 0.681, 0.9553], ["O", 0.2258, 0.5224, 0.879], ["O", 0.1911, 0.2938, 0.543], ["Sc", 0.7803, 0.2626, 0.7561], ["Mg", 0.6904, 0.2994, 0.8464], ["O", 0.0176, 0.8595, 0.6217], ["Sc", 0.0096, 0.3098, 0.8105], ["Mg", 0.5634, 0.3275, 0.7485], ["O", 0.1033, 0.4185, 0.8338], ["O", 0.4471, 0.3245, 0.5724], ["Mg", 0.8819, 0.7096, 0.7776], ["O", 0.2929, 0.896, 0.9402], ["O", 0.3332, 0.2861, 0.6443], ["O", 0.6369, 0.3978, 0.6188], ["O", 0.2917, 0.6188, 0.9486], ["O", 0.0117, 0.2524, 0.944], ["Sc", 0.2707, 0.3933, 0.8486], ["O", 0.5131, 0.98, 0.908], ["Sc", 0.8352, 0.9107, 0.8208], ["O", 0.2901, 0.5592, 0.5623], ["O", 0.876, 0.3876, 0.9754], ["Mg", 0.8031, 0.4286, 0.6165], ["Mg", 0.1013, 0.1335, 0.9278], ["O", 0.7662, 0.7713, 0.8109], ["O", 0.9822, 0.5165, 0.8952], ["O", 0.3719, 0.9767, 0.7405], ["O", 0.702, 0.3324, 0.541], ["Mg", 0.3713, 0.5693, 0.8981], ["O", 0.5639, 0.3424, 0.8123], ["O", 0.3639, 0.9109, 0.5014], ["O", 0.3564, 0.0919, 0.8601], ["Sc", 0.252, 0.7857, 0.6656], ["O", 0.7069, 0.3914, 0.735], ["O", 0.0329, 0.1374, 0.6623], ["O", 0.7582, 0.5428, 0.5767], ["Sc", 0.4956, 0.0992, 0.7363], ["Sc", 0.3173, 0.1099, 0.6418], ["O", 0.4248, 0.7782, 0.674], ["O", 0.3318, 0.3521, 0.9783], ["O", 0.6763, 0.9934, 0.8469], ["O", 0.5794, 0.6932, 0.5949], ["Mg", 0.3591, 0.0159, 0.9126], ["O", 0.5364, 0.0504, 0.5245], ["O", 0.1617, 0.969, 0.5732], ["O", 0.2414, 0.9668, 0.6603], ["O", 0.0686, 0.346, 0.6831], ["O", 0.8955, 0.9647, 0.6885], ["O", 0.7385, 0.9655, 0.7713], ["O", 0.1784, 0.1523, 0.6139], ["Mg", 0.5016, 0.8089, 0.6227], ["Sc", 0.6043, 0.6363, 0.7528], ["O", 0.6899, 0.7101, 0.9051], ["Mg", 0.6861, 0.6815, 0.8459], ["Sc", 0.1243, 0.5887, 0.8257], ["O", 0.7549, 0.1013, 0.5531], ["O", 0.2842, 0.6899, 0.8052], ["Sc", 0.2557, 0.7942, 0.8466], ["O", 0.1542, 0.562, 0.7644], ["Sc", 0.51, 0.9698, 0.8492], ["O", 0.0727, 0.5917, 0.6595], ["Sc", 0.8599, 0.887, 0.6365], ["O", 0.7191, 0.9499, 0.9357], ["Mg", 0.8403, 0.2941, 0.9225], ["O", 0.1873, 0.2642, 0.8922], ["O", 0.3843, 0.7862, 0.5838], ["O", 0.6171, 0.6124, 0.6897], ["O", 0.9544, 0.8797, 0.784], ["O", 0.7401, 0.8257, 0.6817], ["O", 0.8155, 0.4989, 0.6706], ["O", 0.9272, 0.0094, 0.8515], ["O", 0.52, 0.496, 0.8934], ["Sc", 0.1747, 0.2842, 0.6462], ["Sc", 0.3043, 0.9042, 0.5594], ["O", 0.129, 0.7241, 0.8744], ["O", 0.0727, 0.5204, 0.5246], ["Sc", 0.8744, 0.1383, 0.6552], ["O", 0.3642, 0.4813, 0.8141], ["Mg", 0.6593, 0.0787, 0.8996], ["Sc", 0.7181, 0.2263, 0.5863], ["O", 0.3955, 0.3225, 0.8819], ["O", 0.6393, 0.1807, 0.7484], ["Mg", 0.3457, 0.01, 0.7991], ["Mg", 0.1483, 0.6152, 0.9192], ["O", 0.5125, 0.3863, 0.6907], ["O", 0.1961, 0.7889, 0.5295], ["Sc", 0.161, 0.6494, 0.5526], ["Sc", 0.6758, 0.5425, 0.9135], ["Sc", 0.256, 0.2414, 0.7594], ["Mg", 0.3574, 0.7593, 0.9371], ["O", 0.5087, 0.5342, 0.5331], ["O", 0.7001, 0.3669, 0.9071], ["Mg", 0.9945, 0.882, 0.7243], ["Sc", 0.7877, 0.6756, 0.6877], ["O", 0.2274, 0.1642, 0.7024], ["Mg", 0.5136, 0.4797, 0.8314], ["O", 0.0304, 0.9933, 0.9248], ["Sc", 0.0392, 0.1789, 0.7179], ["O", 0.8499, 0.7143, 0.6288], ["Mg", 0.0151, 0.7063, 0.6242], ["O", 0.5027, 0.0743, 0.8006], ["Mg", 0.2113, 0.1548, 0.8427], ["O", 0.5816, 0.1464, 0.5974], ["Sc", 0.9073, 0.5663, 0.5511], ["Sc", 0.3101, 0.3972, 0.559], ["O", 0.7301, 0.0683, 0.6562], ["Mg", 0.4734, 0.8665, 0.7204], ["O", 0.0677, 0.0231, 0.7394], ["O", 0.8827, 0.1976, 0.7183], ["O", 0.0117, 0.6911, 0.5647], ["Mg", 0.385, 0.3057, 0.6992], ["Sc", 0.5755, 0.0571, 0.6523], ["O", 0.9714, 0.9463, 0.5215], ["O", 0.8107, 0.1403, 0.9063], ["Mg", 0.893, 0.1614, 0.8545], ["Sc", 0.0582, 0.0096, 0.8032], ["O", 0.3462, 0.3911, 0.4982], ["Mg", 0.8342, 0.7333, 0.9281], ["O", 0.6132, 0.5714, 0.9754], ["Sc", 0.6018, 0.8384, 0.9146], ["O", 0.2736, 0.3925, 0.7322], ["Sc", 0.4524, 0.6137, 0.6814], ["O", 0.8871, 0.4402, 0.5042], ["Sc", 0.5425, 0.3283, 0.909], ["Sc", 0.2217, 0.0098, 0.7214], ["O", 0.5808, 0.2021, 0.8724], ["O", 0.937, 0.7289, 0.719], ["O", 0.7519, 0.5423, 0.8583], ["Mg", 0.1134, 0.422, 0.7349], ["O", 0.4125, 0.5381, 0.627], ["O", 0.5498, 0.9458, 0.6128], ["O", 0.577, 0.9781, 0.7071], ["O", 0.4223, 0.2372, 0.7517], ["O", 0.9234, 0.0344, 0.6096], ["O", 0.0967, 0.2834, 0.7613], ["O", 0.4803, 0.2328, 0.951], ["O", 0.2521, 0.1098, 0.945], ["O", 0.0484, 0.1613, 0.8302], ["O", 0.8675, 0.8289, 0.9766], ["Sc", 0.8926, 0.4952, 0.8436], ["O", 0.2187, 0.0833, 0.7851], ["Mg", 0.1953, 0.1227, 0.5572], ["O", 0.1431, 0.8049, 0.7077], ["O", 0.7607, 0.886, 0.5802], ["Sc", 0.4665, 0.1691, 0.5592], ["Mg", 0.6452, 0.857, 0.7952], ["Sc", 0.2353, 0.5589, 0.6344], ["O", 0.113, 0.4693, 0.9514], ["O", 0.7799, 0.2006, 0.8146], ["Mg", 0.6559, 0.4524, 0.6814], ["O", 0.9839, 0.509, 0.7232], ["O", 0.9278, 0.3223, 0.8698], ["O", 0.5699, 0.8162, 0.8496], ["Sc", 0.452, 0.2208, 0.8303], ["O", 0.1815, 0.418, 0.6093], ["Mg", 0.8371, 0.4839, 0.7419], ["Sc", 0.7347, 0.7155, 0.5849], ["O", 0.9527, 0.4629, 0.5968], ["O", 0.3833, 0.8832, 0.8265], ["Sc", 0.9596, 0.5321, 0.9542], ["Sc", 0.3188, 0.2533, 0.9296], ["Mg", 0.4767, 0.3742, 0.6309], ["O", 0.4499, 0.131, 0.6763], ["O", 0.3774, 0.7174, 0.8786], ["O", 0.2808, 0.6248, 0.6868], ["O", 0.7672, 0.6229, 0.7482], ["Sc", 0.0687, 0.3769, 0.9003], ["O", 0.5044, 0.7683, 0.9542], ["O", 0.5404, 0.7833, 0.7637], ["Mg", 0.8657, 0.9997, 0.5577], ["O", 0.8298, 0.27, 0.6234], ["O", 0.8111, 0.5799, 0.9483]]}, "definitions": "The barrier for holes is the channel's valence edge less the insulator's, and that for electrons is the insulator's conduction edge less the channel's. By our own rule, the glass's valence edge passes over one filled level for every 20 anions, which in oxides usually puts it 0.2 to 0.7 eV under the highest, and with nitrogen can put it further. Its conduction edge passes over up to as many empty levels that are spread over fewer than ten atoms.", "notes_on_the_results": {"caveats": ["The channel has next to no gap in this calculation, and any that the real one has would lower the barrier for electrons."]}, "run_times": ["r²SCAN and HSE06 on the channel's crystal in our DFT code (8 atoms): 296 s on 16 vCPUs (Intel Xeon).", "melt, quench and vibrations of the glass with PET-MAD, 6 runs (115 atoms): 2,374 to 2,617 s each on 4 vCPUs (AMD EPYC).", "r²SCAN relaxation of the glass in our DFT code, 6 runs (115 atoms): 91 to 563 s each on 16 vCPUs (AMD EPYC, Intel Xeon).", "levels of the glass in our DFT code, once with HSE06 and twice with dielectric-dependent PBE0, 6 runs (115 atoms): 310 to 725 s each on 16 vCPUs (AMD EPYC, Intel Xeon).", "melt and quench of the insulator on the channel with PET-MAD, 10 runs (284 atoms): 1,223 to 1,966 s each on 16 vCPUs (AMD EPYC).", "r²SCAN relaxation of the stack in our DFT code, 10 runs (284 atoms): 447 to 1,170 s each on 16 vCPUs (AMD EPYC, Intel Xeon)."]}